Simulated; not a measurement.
{"material": "amorphous Al₀.₈Sc₀.₂O₁.₅ on monolayer WSe₂", "family": "amorphous insulators on monolayer channels", "design": {"channel": "WSe2", "host": "Al", "guest": "Sc", "share": 0.2, "nitrogen": 0}, "what": "one periodic stack of amorphous Al₀.₈Sc₀.₂O₁.₅ and monolayer WSe₂, with two interfaces", "formula": "Al45Sc11W12H8O88Se24", "method": "A stack is periodic, with one perfect trigonal prismatic sheet of 12 formula units between the two faces of a film of the insulator. The film was melted and quenched alone by the learned potential PET-MAD, with every mass set to 25 u, and four hydrogens on each face, which extra anions balance (two H₂O in an oxide). Restraints kept it within 21 Å, the anions apart, and each hydrogen on an anion near its face. That potential, with D3's dispersion, laid the sheet on the film and set the stack's height. Then r²SCAN+rVV10 relaxed its atoms for up to about eight steps at Γ, and r²SCAN at one other k-point lined up the sheet and the film's middle by the potentials at their atoms. The insulator's edges are medians over 6 cells of the glass alone, which PET-MAD quenched and r²SCAN relaxed. They are from PBE0 with 1/ε∞ of exact exchange, in one snapshot of PET-MAD's zero-point and 300 K vibrations. The sheet is cut from the 2H crystal, as r²SCAN+rVV10 relaxes that. Its edges are the free sheet's in HSE06, each moved as spin–orbit coupling moves r²SCAN's. The code is our DFT code, but for the crystal, the spin–orbit shifts and the glass's ε∞, which are VASP's.", "check_against_measurements": {"summary": "This method failed its check, against 20 barriers for holes by photoemission on MoS₂ and WS₂ of one or more layers. A change of insulator was 1.31 eV off (root mean square), where 0.5 was allowed and predicting no change gives 1.28. The values were 1.0 eV off, and the worst, one each of TiO₂ and ZnO, 2.5 eV. Three changes of channel on silica were 0.95 eV off, against 0.57. Six conduction edges by internal photoemission were from 0.4 eV too low to 1.4 eV too high. These figures are from before hydrogen was tethered to the anions in the melt. The channel's gap, which the barrier for electrons subtracts, is unchecked, as are the density, the permittivity and the bonds.", "properties": {}}, "caveats": ["The barriers rest on the dipoles of the film's faces, which the potential and the assumed amount of hydrogen set, and the standard errors leave that out. The potential feels no long-range field, and nothing keeps a film unpolarised. So a stack's barriers are for the film's middle, between faces whose own can differ by 2 eV. An insulator that is grown on a sheet may meet it quite differently, and its screening of the sheet's gap isn't included.", "A stack has a gap if r²SCAN gives it over 0.3 eV at its one k-point. The others are averaged in, and the mean is unsound if they are the majority.", "By our own rule, a cell is partly crystallised if its cations' strongest Bragg peak is over half a perfect crystal's. Glassy ones have 0.15 to 0.4 of it, and some lie between.", "The hybrid's gaps of these glasses can miss those of real films by about 2 eV either way. Silica's is 9.9 eV against a measured 8.9 (Afanas'ev and Stesmans, 2000).", "The quick quench leaves defects in some films, such as molecules of water, or silicon with under four anions."], "this_stack": {"electron_barrier_ev": 1.818, "hole_barrier_ev": 3.401, "r2scan_gap_at_one_k_point_ev": 2.261}, "mean_of_all_stacks": {"electron_barrier_ev": 1.637, "hole_barrier_ev": 3.582, "percent_with_a_gap": 100.0}, "partly_crystallised": false, "strongest_bragg_peak_of_the_cations": 0.215, "closest_pair_across_without_hydrogen": {"atoms": "Se–O", "angstrom": 2.93}, "hydrogens_on_no_anion": 0, "oxygens_with_two_or_more_hydrogens": 0, "quench_ps": 14.7, "structure_from_learned_potential": {"lattice_angstrom": [[11.424, 0.0, 0.0], [-5.712, 9.894, 0.0], [0.0, 0.0, 25.838]], "sites_fractional": [["W", 0.1704, 0.6523, 0.0623], ["Se", 0.8365, 0.3189, 0.9982], ["Se", 0.836, 0.3177, 0.1268], ["W", 0.3366, 0.9843, 0.0622], ["Se", 0.0029, 0.6514, 0.9982], ["Se", 0.0037, 0.6525, 0.1266], ["W", 0.1695, 0.1521, 0.0618], ["Se", 0.8364, 0.8185, 0.9981], ["Se", 0.8368, 0.819, 0.1272], ["W", 0.3365, 0.486, 0.0617], ["Se", 0.0024, 0.1518, 0.9978], ["Se", 0.0033, 0.1514, 0.1266], ["W", 0.5034, 0.8182, 0.0624], ["Se", 0.169, 0.4851, 0.9978], ["Se", 0.1701, 0.4856, 0.1263], ["W", 0.5024, 0.3177, 0.0625], ["Se", 0.17, 0.9849, 0.9977], ["Se", 0.1711, 0.9862, 0.1258], ["W", 0.67, 0.6528, 0.0627], ["Se", 0.337, 0.3186, 0.9976], ["Se", 0.3357, 0.3192, 0.1257], ["W", 0.8364, 0.9847, 0.0625], ["Se", 0.5043, 0.6526, 0.9978], ["Se", 0.5024, 0.6515, 0.1268], ["W", 0.6701, 0.1512, 0.062], ["Se", 0.3369, 0.8182, 0.9978], ["Se", 0.337, 0.8185, 0.1269], ["W", 0.8368, 0.4851, 0.0628], ["Se", 0.5024, 0.1505, 0.9985], ["Se", 0.5039, 0.1511, 0.1261], ["W", 0.003, 0.8189, 0.0623], ["Se", 0.6702, 0.4856, 0.9989], ["Se", 0.6686, 0.4843, 0.1271], ["W", 0.0031, 0.3184, 0.0624], ["Se", 0.6701, 0.9848, 0.9978], ["Se", 0.6699, 0.9852, 0.1268], ["O", 0.4176, 0.8395, 0.354], ["O", 0.4895, 0.1199, 0.3863], ["Al", 0.2385, 0.4846, 0.4296], ["O", 0.6858, 0.442, 0.8043], ["Al", 0.5714, 0.7389, 0.6038], ["O", 0.9339, 0.654, 0.5664], ["O", 0.4937, 0.2365, 0.5988], ["O", 0.6144, 0.9432, 0.2962], ["O", 0.7067, 0.7597, 0.3036], ["O", 0.198, 0.5771, 0.2943], ["O", 0.9254, 0.0842, 0.6563], ["Al", 0.1917, 0.9057, 0.4662], ["O", 0.4031, 0.0361, 0.71], ["O", 0.1413, 0.0297, 0.2404], ["O", 0.2144, 0.3822, 0.375], ["Al", 0.352, 0.242, 0.4865], ["Al", 0.8559, 0.7592, 0.5638], ["O", 0.6275, 0.7814, 0.3958], ["Al", 0.1259, 0.7436, 0.5737], ["O", 0.8474, 0.0286, 0.3574], ["Al", 0.8594, 0.5488, 0.7898], ["O", 0.1567, 0.4118, 0.4879], ["O", 0.476, 0.0167, 0.5693], ["O", 0.0361, 0.1704, 0.438], ["Al", 0.5387, 0.8131, 0.704], ["O", 0.4204, 0.373, 0.5309], ["O", 0.7253, 0.2204, 0.7997], ["Al", 0.8955, 0.3955, 0.6788], ["O", 0.0057, 0.8844, 0.3226], ["Al", 0.3171, 0.1412, 0.272], ["Al", 0.8682, 0.1125, 0.4187], ["O", 0.2191, 0.8686, 0.625], ["O", 0.583, 0.7025, 0.6731], ["O", 0.6737, 0.9165, 0.5755], ["O", 0.0643, 0.7195, 0.2558], ["Al", 0.1288, 0.8919, 0.2794], ["Al", 0.3508, 0.041, 0.7766], ["Al", 0.7837, 0.0754, 0.3007], ["O", 0.3787, 0.9246, 0.8079], ["Al", 0.8444, 0.0776, 0.7169], ["O", 0.0246, 0.9206, 0.7058], ["O", 0.9246, 0.467, 0.8329], ["O", 0.4778, 0.461, 0.7465], ["O", 0.8008, 0.4207, 0.6287], ["O", 0.1633, 0.6619, 0.5213], ["Sc", 0.1842, 0.1846, 0.3894], ["O", 0.2102, 0.6273, 0.8261], ["Sc", 0.2671, 0.7547, 0.6703], ["Sc", 0.981, 0.2514, 0.6053], ["Al", 0.4764, 0.0584, 0.4482], ["O", 0.1818, 0.1484, 0.5103], ["O", 0.4069, 0.5555, 0.4486], ["Al", 0.0495, 0.0293, 0.6534], ["Al", 0.0873, 0.2393, 0.5045], ["O", 0.4749, 0.209, 0.7959], ["Sc", 0.345, 0.3294, 0.6055], ["O", 0.1778, 0.9985, 0.782], ["Al", 0.5891, 0.5852, 0.3048], ["O", 0.8458, 0.2551, 0.4147], ["Al", 0.5509, 0.8, 0.3381], ["O", 0.7009, 0.3444, 0.5305], ["Al", 0.5264, 0.363, 0.2551], ["Al", 0.1272, 0.0179, 0.5581], ["O", 0.3821, 0.7302, 0.7342], ["Al", 0.7575, 0.3154, 0.4632], ["O", 0.6924, 0.355, 0.4034], ["O", 0.6303, 0.1385, 0.4815], ["O", 0.6791, 0.6823, 0.5748], ["Sc", 0.5011, 0.0387, 0.3208], ["O", 0.9303, 0.7177, 0.7867], ["Al", 0.0654, 0.6118, 0.31], ["O", 0.5676, 0.4923, 0.3652], ["O", 0.1663, 0.3206, 0.5777], ["O", 0.451, 0.6215, 0.3296], ["O", 0.8989, 0.4731, 0.7372], ["O", 0.136, 0.7624, 0.3495], ["O", 0.3081, 0.9863, 0.2905], ["Al", 0.0657, 0.8282, 0.751], ["O", 0.186, 0.6065, 0.4171], ["Al", 0.0793, 0.0618, 0.7524], ["O", 0.9423, 0.0772, 0.7677], ["O", 0.8755, 0.8172, 0.4006], ["O", 0.9144, 0.0921, 0.2619], ["Al", 0.5446, 0.6023, 0.4075], ["O", 0.4558, 0.468, 0.263], ["Al", 0.0651, 0.6033, 0.465], ["Al", 0.552, 0.1814, 0.5403], ["Sc", 0.3734, 0.0532, 0.6336], ["O", 0.1652, 0.1859, 0.7045], ["O", 0.4775, 0.8354, 0.6419], ["Al", 0.5256, 0.3107, 0.3783], ["O", 0.839, 0.2347, 0.7172], ["Al", 0.6247, 0.3572, 0.6404], ["O", 0.6273, 0.2796, 0.8996], ["Al", 0.8034, 0.9757, 0.5267], ["O", 0.9763, 0.4002, 0.5686], ["O", 0.1583, 0.8968, 0.5318], ["Sc", 0.1715, 0.3624, 0.7111], ["Al", 0.6329, 0.2775, 0.834], ["Sc", 0.519, 0.5686, 0.5179], ["O", 0.6882, 0.5061, 0.2695], ["O", 0.9792, 0.9178, 0.5963], ["Al", 0.0825, 0.1431, 0.2582], ["O", 0.1596, 0.6303, 0.617], ["Al", 0.8035, 0.3281, 0.3605], ["O", 0.1662, 0.3182, 0.2373], ["O", 0.6674, 0.968, 0.7244], ["O", 0.9163, 0.4777, 0.329], ["O", 0.5423, 0.4525, 0.6391], ["O", 0.8582, 0.858, 0.5094], ["O", 0.6427, 0.124, 0.6472], ["Al", 0.8956, 0.337, 0.7796], ["Al", 0.2928, 0.7644, 0.7827], ["O", 0.9068, 0.472, 0.4811], ["O", 0.1709, 0.7612, 0.7368], ["O", 0.7285, 0.1926, 0.316], ["O", 0.6571, 0.6389, 0.4623], ["O", 0.0444, 0.3864, 0.6667], ["O", 0.0591, 0.7468, 0.4424], ["Sc", 0.1958, 0.5238, 0.5621], ["O", 0.6103, 0.3104, 0.7063], ["Sc", 0.2858, 0.4407, 0.3031], ["O", 0.4099, 0.1297, 0.4945], ["Al", 0.8462, 0.8715, 0.3399], ["O", 0.3758, 0.2756, 0.4197], ["Al", 0.0362, 0.8325, 0.387], ["Al", 0.5504, 0.3655, 0.7588], ["O", 0.4838, 0.2546, 0.3113], ["Al", 0.2726, 0.7747, 0.3914], ["O", 0.3329, 0.8924, 0.4447], ["Al", 0.8655, 0.4643, 0.5568], ["O", 0.2129, 0.1991, 0.3109], ["O", 0.2168, 0.1107, 0.615], ["O", 0.0735, 0.3787, 0.7788], ["O", 0.4167, 0.2276, 0.2183], ["O", 0.3237, 0.454, 0.6623], ["O", 0.1605, 0.9929, 0.4153], ["Al", 0.4908, 0.5267, 0.6859], ["O", 0.9335, 0.1371, 0.5389], ["Al", 0.5824, 0.986, 0.6064], ["O", 0.7636, 0.9761, 0.4606], ["O", 0.422, 0.6263, 0.568], ["Sc", 0.6194, 0.1321, 0.7236], ["Al", 0.7618, 0.8138, 0.447], ["H", 0.2831, 0.6617, 0.2934], ["H", 0.0399, 0.6916, 0.2201], ["H", 0.7623, 0.5023, 0.2862], ["H", 0.2138, 0.3446, 0.2047], ["H", 0.6324, 0.3581, 0.9153], ["H", 0.1286, 0.4604, 0.7997], ["H", 0.02, 0.5271, 0.8407], ["H", 0.2501, 0.6432, 0.86]]}, "structure_after_r2scan": {"lattice_angstrom": [[11.424, 0.0, 0.0], [-5.712, 9.894, 0.0], [0.0, 0.0, 25.838]], "sites_fractional": [["W", 0.1177, 0.592, 0.0645], ["Se", 0.7839, 0.2574, 0.0], ["Se", 0.7835, 0.2564, 0.1299], ["W", 0.2846, 0.9236, 0.0643], ["Se", 0.9501, 0.5902, 1.0], ["Se", 0.9514, 0.5917, 0.1294], ["W", 0.1177, 0.0913, 0.0643], ["Se", 0.7834, 0.7577, 0.0002], ["Se", 0.7851, 0.7585, 0.1301], ["W", 0.2847, 0.4238, 0.0646], ["Se", 0.9502, 0.0907, 0.0], ["Se", 0.952, 0.0912, 0.1295], ["W", 0.4506, 0.7572, 0.0649], ["Se", 0.1172, 0.4239, 0.0003], ["Se", 0.1173, 0.4248, 0.1284], ["W", 0.4494, 0.2557, 0.0652], ["Se", 0.1172, 0.9237, 0.9998], ["Se", 0.1174, 0.9235, 0.1284], ["W", 0.6177, 0.593, 0.0656], ["Se", 0.2847, 0.2575, 0.9998], ["Se", 0.2837, 0.2568, 0.1293], ["W", 0.7846, 0.9242, 0.0651], ["Se", 0.4513, 0.5912, 0.0003], ["Se", 0.4498, 0.5907, 0.13], ["W", 0.6172, 0.0909, 0.0647], ["Se", 0.2847, 0.7573, 0.9997], ["Se", 0.2843, 0.7578, 0.1295], ["W", 0.785, 0.4236, 0.0652], ["Se", 0.4504, 0.0901, 0.0], ["Se", 0.45, 0.0893, 0.1294], ["W", 0.9498, 0.757, 0.0644], ["Se", 0.6177, 0.4259, 0.002], ["Se", 0.617, 0.424, 0.1293], ["W", 0.9496, 0.2567, 0.0648], ["Se", 0.6178, 0.9243, 0.0004], ["Se", 0.6175, 0.9243, 0.1296], ["O", 0.4319, 0.8547, 0.3532], ["O", 0.506, 0.1345, 0.3869], ["Al", 0.2485, 0.4984, 0.4294], ["O", 0.7003, 0.4551, 0.8069], ["Al", 0.5895, 0.7403, 0.6018], ["O", 0.9511, 0.6713, 0.565], ["O", 0.5164, 0.2516, 0.5998], ["O", 0.6296, 0.9592, 0.2962], ["O", 0.7208, 0.7761, 0.3038], ["O", 0.2119, 0.5916, 0.2937], ["O", 0.9544, 0.1136, 0.6591], ["Al", 0.2064, 0.9223, 0.4654], ["O", 0.4261, 0.0603, 0.706], ["O", 0.1618, 0.0487, 0.2391], ["O", 0.2282, 0.3971, 0.3748], ["Al", 0.3657, 0.2539, 0.4868], ["Al", 0.8712, 0.7725, 0.5624], ["O", 0.6384, 0.7966, 0.3959], ["Al", 0.1407, 0.7581, 0.5726], ["O", 0.8629, 0.0461, 0.3573], ["Al", 0.8742, 0.5644, 0.7923], ["O", 0.1679, 0.4249, 0.4877], ["O", 0.497, 0.0367, 0.5718], ["O", 0.0501, 0.1867, 0.4384], ["Al", 0.5526, 0.8333, 0.7019], ["O", 0.4289, 0.3833, 0.5318], ["O", 0.7393, 0.2369, 0.8051], ["Al", 0.8851, 0.4033, 0.679], ["O", 0.0247, 0.9049, 0.321], ["Al", 0.336, 0.1581, 0.271], ["Al", 0.8825, 0.1282, 0.4188], ["O", 0.2271, 0.882, 0.6248], ["O", 0.5881, 0.7154, 0.6717], ["O", 0.6799, 0.9108, 0.5713], ["O", 0.0789, 0.7354, 0.2552], ["Al", 0.1472, 0.9092, 0.278], ["Al", 0.3637, 0.0556, 0.7715], ["Al", 0.7987, 0.0905, 0.3002], ["O", 0.4088, 0.9488, 0.8012], ["Al", 0.8574, 0.0965, 0.7158], ["O", 0.0331, 0.9316, 0.7055], ["O", 0.9431, 0.4839, 0.834], ["O", 0.5037, 0.4814, 0.7474], ["O", 0.8081, 0.4465, 0.6273], ["O", 0.1762, 0.6762, 0.5204], ["Sc", 0.1982, 0.201, 0.3896], ["O", 0.2268, 0.6458, 0.8241], ["Sc", 0.2853, 0.7734, 0.6686], ["Sc", 0.9428, 0.2485, 0.6026], ["Al", 0.4932, 0.0737, 0.4489], ["O", 0.194, 0.1624, 0.5091], ["O", 0.4171, 0.5687, 0.448], ["Al", 0.0686, 0.047, 0.6529], ["Al", 0.0995, 0.254, 0.5065], ["O", 0.4965, 0.2217, 0.791], ["Sc", 0.3423, 0.3477, 0.6047], ["O", 0.1925, 0.0119, 0.7809], ["Al", 0.6062, 0.6007, 0.3046], ["O", 0.8595, 0.2707, 0.4143], ["Al", 0.566, 0.8156, 0.3376], ["O", 0.7122, 0.3663, 0.5275], ["Al", 0.5456, 0.3796, 0.255], ["Al", 0.1361, 0.0318, 0.5563], ["O", 0.3979, 0.7455, 0.7326], ["Al", 0.7722, 0.3335, 0.462], ["O", 0.7071, 0.3714, 0.4023], ["O", 0.6483, 0.1555, 0.4822], ["O", 0.6954, 0.684, 0.5743], ["Sc", 0.5167, 0.0545, 0.3207], ["O", 0.9465, 0.7333, 0.7878], ["Al", 0.0803, 0.6284, 0.3092], ["O", 0.5804, 0.5067, 0.365], ["O", 0.1668, 0.3298, 0.5782], ["O", 0.4662, 0.6361, 0.3309], ["O", 0.9054, 0.4861, 0.7386], ["O", 0.1517, 0.7793, 0.3486], ["O", 0.3253, 0.0024, 0.29], ["Al", 0.0778, 0.8413, 0.75], ["O", 0.1996, 0.6226, 0.4166], ["Al", 0.0949, 0.0764, 0.7509], ["O", 0.9642, 0.1044, 0.7652], ["O", 0.89, 0.8336, 0.3981], ["O", 0.9258, 0.0927, 0.2625], ["Al", 0.5527, 0.6169, 0.4055], ["O", 0.4725, 0.4823, 0.2637], ["Al", 0.0789, 0.6207, 0.4641], ["Al", 0.5732, 0.2004, 0.541], ["Sc", 0.3814, 0.0669, 0.6295], ["O", 0.188, 0.1937, 0.7026], ["O", 0.4971, 0.8745, 0.6442], ["Al", 0.54, 0.3263, 0.3783], ["O", 0.8388, 0.2453, 0.7211], ["Al", 0.6334, 0.3815, 0.6399], ["O", 0.6051, 0.2646, 0.9009], ["Al", 0.8148, 0.9829, 0.5245], ["O", 0.9827, 0.4163, 0.5643], ["O", 0.173, 0.9134, 0.5312], ["Sc", 0.1477, 0.3492, 0.7034], ["Al", 0.6403, 0.2911, 0.8371], ["Sc", 0.5282, 0.577, 0.5155], ["O", 0.7067, 0.5239, 0.2696], ["O", 0.9897, 0.9336, 0.5957], ["Al", 0.0972, 0.1553, 0.2595], ["O", 0.1777, 0.6473, 0.6164], ["Al", 0.8184, 0.344, 0.3598], ["O", 0.1688, 0.3312, 0.2425], ["O", 0.6806, 0.9881, 0.7247], ["O", 0.9309, 0.4939, 0.328], ["O", 0.537, 0.4613, 0.6415], ["O", 0.871, 0.8673, 0.5075], ["O", 0.7447, 0.1592, 0.6227], ["Al", 0.9094, 0.355, 0.7808], ["Al", 0.3124, 0.7825, 0.7808], ["O", 0.9197, 0.4914, 0.4786], ["O", 0.1898, 0.7825, 0.7363], ["O", 0.7457, 0.2095, 0.3149], ["O", 0.6674, 0.6515, 0.4604], ["O", 0.0282, 0.3913, 0.6621], ["O", 0.0742, 0.7646, 0.4413], ["Sc", 0.1938, 0.5265, 0.5627], ["O", 0.6371, 0.3269, 0.705], ["Sc", 0.302, 0.4564, 0.303], ["O", 0.4272, 0.145, 0.4957], ["Al", 0.865, 0.8922, 0.3371], ["O", 0.3909, 0.2903, 0.4202], ["Al", 0.0512, 0.8497, 0.3857], ["Al", 0.5744, 0.3844, 0.757], ["O", 0.5004, 0.2706, 0.3116], ["Al", 0.288, 0.7913, 0.391], ["O", 0.3478, 0.9085, 0.4447], ["Al", 0.8756, 0.484, 0.5544], ["O", 0.2313, 0.2155, 0.3105], ["O", 0.2298, 0.1259, 0.6121], ["O", 0.0846, 0.3937, 0.7747], ["O", 0.4397, 0.2435, 0.2181], ["O", 0.3188, 0.4642, 0.6674], ["O", 0.1755, 0.0096, 0.4145], ["Al", 0.4881, 0.5387, 0.6883], ["O", 0.9422, 0.1445, 0.5378], ["Al", 0.6128, 0.0051, 0.602], ["O", 0.7775, 0.9883, 0.459], ["O", 0.4344, 0.6268, 0.5708], ["Sc", 0.6301, 0.1466, 0.7371], ["Al", 0.7739, 0.8253, 0.4443], ["H", 0.2966, 0.6765, 0.2925], ["H", 0.0443, 0.7042, 0.2208], ["H", 0.781, 0.5202, 0.2863], ["H", 0.1279, 0.3614, 0.217], ["H", 0.5729, 0.3158, 0.9193], ["H", 0.1467, 0.4766, 0.7934], ["H", 0.0392, 0.5435, 0.8409], ["H", 0.2702, 0.65, 0.8565]]}, "definitions": "The barrier for holes is the channel's valence edge less the insulator's, and that for electrons is the insulator's conduction edge less the channel's. By our own rule, the glass's valence edge passes over one filled level for every 20 anions, which in oxides usually puts it 0.2 to 0.7 eV under the highest, and with nitrogen can put it further. Its conduction edge passes over up to as many empty levels that are spread over fewer than ten atoms.", "run_times": ["r²SCAN and HSE06 on the channel in our DFT code, 2 runs (3 to 12 atoms): 24 to 45 s each on 16 vCPUs (AMD EPYC, Intel Xeon).", "melt, quench and vibrations of the glass with PET-MAD, 6 runs (125 atoms): 2,991 to 3,122 s each on 4 vCPUs (AMD EPYC).", "r²SCAN relaxation of the glass in our DFT code, 6 runs (125 atoms): 108 to 453 s each on 16 vCPUs (AMD EPYC, Intel Xeon).", "levels of the glass in our DFT code, once with HSE06 and twice with dielectric-dependent PBE0, 6 runs (125 atoms): 178 to 411 s each on 16 vCPUs (AMD EPYC, Intel Xeon).", "melt and quench of the film with PET-MAD, 16 runs (152 atoms): 2,308 to 3,425 s each on 4 vCPUs (AMD EPYC).", "relaxation of the sheet on the film with PET-MAD and D3, 16 runs (188 atoms): 581 to 938 s each on 4 vCPUs (AMD EPYC).", "r²SCAN+rVV10 relaxation of the stack in our DFT code, 16 runs (188 atoms): 78 to 265 s each on 16 vCPUs (AMD EPYC, Intel Xeon)."]}